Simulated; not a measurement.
{"formula": "NaPb2InCl6", "space_group": "R3", "property": "spin–orbit splittings at the band edges", "method": {"name": "r²SCAN with spin–orbit coupling", "program": "dft", "known_error": "In our tests on 11 semiconductors with no atom heavier than tellurium, r²SCAN's split-off energies were typically 5% under the measured ones (in Carrier and Wei, arXiv:cond-mat/0403409), while its gaps are usually too narrow, and its spin splittings have had only one test against measurement (Sakano et al., arXiv:1205.3005)."}, "notes": ["The bands, and so the gap, were made self-consistent with spin–orbit coupling, with no atom moved.", "Coordinates of k are in the reciprocal axes of the conventional cell.", "The remaining notes are on the crystal's structure and ground state.", "Without spin–orbit coupling, the gap in r²SCAN+rVV10 of a halide of Tl or Pb is typically about 10% too narrow.", "With spin–orbit coupling a gap in r²SCAN+rVV10 is usually too narrow, so it needn't be nearer the real one than the gap without."], "caution": "The crystal's structure or ground state is in some doubt; see the notes after the results.", "values": {"r²SCAN_gap_without_the_coupling_eV": 2.95, "r²SCAN_gap_with_the_coupling_eV": 2.38, "valence_top_at": "zone-boundary point k = (0, 0, 1.5)", "conduction_bottom_at": "near k = (0.16, 0.23, 0.72)", "valence_spin_splitting_meV": 0, "valence_spin_splitting_coefficient_α_eV_Å": "under 0.05", "conduction_spin_splitting_meV": 490}, "structure": {"cell": {"a": 7.657, "c": 17.155}, "sites": [["Na", "3a", 0, 0, 0], ["Pb", "3a", 0, 0, 0.2262], ["Pb", "3a", 0, 0, 0.7105], ["In", "3a", 0, 0, 0.4714], ["Cl", "9b", 0.0375, 0.3954, 0.2703], ["Cl", "9b", 0.0867, 0.7054, 0.7821]], "relaxed_in": "r²SCAN+rVV10", "starting_structure": "a calculated one from the Alexandria database"}, "ground_state": {"method": "r²SCAN+rVV10", "program": "dft", "energy_above_hull_meV_per_atom": 70, "magnetic_order": "none"}, "notes_on_the_results": {"notes": ["Without the coupling, neither edge is a threefold level that lies clear of the other bands, so no split-off energy is given.", "Spins at the valence edge: the band's two branches lie within 1 meV of each other. Near the zone-boundary point k = (0, 0, 1.5) they have no splitting that is linear in k, or one with a coefficient under 0.05 eV Å. The fit gives about 0.021, which is too small to be resolved here.", "Spins at the conduction edge: the band's two branches lie 486 meV apart. The edge is a valley away from the k-points at which time reversal makes them meet, so it has no linear coefficient. Of such points the band comes nearest to the edge at the zone-boundary point k = (0, 0.5, 1), 122 meV higher, near which its branches part by 2αk, with α of 1.18 eV Å roughly along [2 −3 0], 0.66 roughly along [3 3 1], and next to nothing at right angles to both.", "The remaining notes are on the crystal's structure and ground state.", "The crystal's relaxation moved far from the starting structure."]}, "run_times": {"this_property": ["r²SCAN single point, 2 runs (10 atoms): 8 s (50 k-points) and 14 s (5×5×5 k-mesh) on 4 vCPUs (Intel Xeon).", "r²SCAN single point with band energies, 2 runs (10 atoms, 50 k-points): 12 s (bands at 19 k-points) and 20 s (bands at 42 k-points) on 4 vCPUs (Intel Xeon).", "r²SCAN+SOC single point with band energies (10 atoms, 50 k-points, with a search for the band edges over many further k-points): 33 s on 16 vCPUs (Intel Xeon).", "Together these used 12 vCPU-minutes."]}}